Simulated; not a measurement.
{"formula": "PdPtAgAl", "space_group": "P4mm", "property": "plasma frequency and Fermi velocity", "method": {"name": "r²SCAN", "program": "The DFT code and BoltzTraP2 26.3.1", "known_error": "In our tests on 28 metals, its plasma frequencies missed the measured ones by 13% in the median and were mostly too high, most of all in the magnets Fe and FeSn, at 1.7 and 2.6 times the measured."}, "notes": ["BoltzTraP2 interpolated the bands from 315 irreducible k-points. The sums over the Fermi surface are at 300 K, without spin–orbit coupling. The plasma frequency is Drude's, unscreened. All electrons are taken to have one mean free path λ, which isn't calculated. Correlations that make electrons heavier are left out."], "values": {"plasma_frequency_eV": 7.04, "rms_fermi_velocity_1e5_m_per_s": 10.7, "resistivity_times_mean_free_path_1e-16_ohm_m2": 11.3, "lowest_plasma_frequency_eV": 6.63, "highest_plasma_frequency_eV": 7.79, "resistivity_times_mean_free_path_along_best_axis_1e-16_ohm_m2": 9.29, "resistivity_times_mean_free_path_along_worst_axis_1e-16_ohm_m2": 12.6}, "structure": {"cell": {"a": 2.894, "c": 7.227}, "sites": [["Pd", "1a", 0, 0, 0], ["Pt", "1a", 0, 0, 0.4317], ["Ag", "1b", 0.5, 0.5, 0.7199], ["Al", "1b", 0.5, 0.5, 0.2174]], "relaxed_in": "r²SCAN", "starting_structure": "a calculated one from the Alexandria database"}, "ground_state": {"method": "r²SCAN", "program": "dft", "energy_above_hull_meV_per_atom": 14, "magnetic_order": "none"}, "notes_on_the_results": {"notes": ["The plasma frequency is 6.63 eV in the ab plane and 7.79 along c, with a root mean square of 7.04. On their own k-mesh, these sums have 0.25 states per eV and atom at the Fermi level.", "The resistivity times λ is 12.6 × 10⁻¹⁶ Ω m² in the ab plane and 9.29 along c, with a harmonic mean of 11.3."]}, "run_times": {"this_property": ["r²SCAN single point with band energies, 3 runs (4 atoms, 726 k-points): from 13 s (bands at 126 k-points) to 21 s (bands at 320 k-points) on 4 vCPUs (AMD EPYC), summing to 49 s.", "BoltzTraP2, band interpolation and Boltzmann transport, 2 runs (4 atoms, 4 bands): 10 s (126 irreducible k-points) and 11 s (315 irreducible k-points) on 4 vCPUs (Intel Xeon).", "Together these used 4.7 vCPU-minutes."]}}